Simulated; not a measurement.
{"fragment": "CH3C(CH)O", "formula": "C3H4O", "face": "Rh(111)", "about": "Part of a network of reactions for the thermal atomic layer deposition of Rh on itself. The slab was cut from the crystal at rev-vdW-DF2's lattice (a = 3.811 Å), and is 6.6 Å thick, with its lowest 50% of atoms held. In rev-vdW-DF2's tests of this slab with Cl, CO and an adatom, a finer k-mesh than the energies' moved an energy of adsorption by up to 0.01 eV (0.6%), a wider cell (where the site was the same) by 0.04 eV (2.1%), and more held layers by 0.06 eV (3.0%), where the percentages are of those energies' mean size. The clean slab has no moment in rev-vdW-DF2, but r²SCAN+rVV10 has a magnetic state that is 3 meV an atom lower, which isn't used.", "method": "Plane-wave PAW DFT. rev-vdW-DF2 made the structures and vibrations, from starts that learned potentials proposed, and r²SCAN+rVV10, optB88-vdW and RPBE are single points on those structures. optB88-vdW is close kin to rev-vdW-DF2, so their agreement shows little, and RPBE has no dispersion, so it binds large fragments too weakly. A star marks what is adsorbed. Each fragment is alone in its cell on a clean face, where a film that grows is crowded and rough. Energies are electronic, with no zero-point energy unless they say so. The slab is Rh64, with its lowest 32 atoms held, in a cell of 1.01 nm² by 25 Å, with a dipole correction. Its k-mesh is 2×2 shifted for structures and 3×3 shifted for energies, which are extrapolated from a Gaussian smearing of 0.2 eV. Each energy had a search for lower electronic states. rev-vdW-DF2's also tested for a magnet, and the other methods have spin only where it found one. Free molecules and solids were relaxed in rev-vdW-DF2 too, in cells and meshes of their own, and each method has one cutoff for them and the slab. Atoms count as bonded within 1.22 times the sum of their covalent radii plus 0.1 Å, and hollows of different stacking aren't told apart. Wavenumbers are with the slab held still, so by the reduced mass the stretch of a bond to one of its atoms is too low, by up to about half where that atom is much the lighter.", "search": "The learned potential PET-MAD relaxed 56 starts, which were made by docking it at random sites. It then tried 32 changes to the lowest. Another learned potential relaxed 96 more starts. DFT relaxed 2 of the proposed structures.", "known_errors": ["Against 9 binding energies of H, O and small molecules on Ru, Rh and Ir, derived from measurements, the mean absolute error was 0.33 eV (29% of the mean size) in rev-vdW-DF2, 0.49 (43%) in r²SCAN+rVV10, 0.33 (29%) in optB88-vdW and 0.29 (25%) in RPBE. In rev-vdW-DF2, all of them were too strong. RPBE's error is mostly that of NH₃ and two alkanes, which it binds too weakly or not at all. In rev-vdW-DF2, 7 differences between them of over 0.2 eV (0.61 on average) were 25% off, and 100% had the right sign. So rev-vdW-DF2 missed our pass mark (0.2 eV and 25%, with differences under 50% off and 85% right in sign). Trends between faces are barely tested. No measured case had a halogen, a precursor or a large ligand, or was on Mo or a compound.", "A random 75 early fragments were searched again, about three times as hard and from another seed. In rev-vdW-DF2 that found a state over 0.1 eV lower (3% of a mean formation energy) in 6 of them, by at most 0.8 eV. The larger ones among them had had about 50 to 65 starts on PET-MAD, where later ones have 112."], "formation_energy_eV": {"reaction": "3 CH4(g) + H2O(g) → CH3C(CH)O* + 5 H2(g)", "rev-vdW-DF2": 2.42, "r²SCAN+rVV10": 2.62, "optB88-vdW": 2.36, "RPBE": 3.68, "range": "1.32 eV, 48% of their mean size (0.26 eV without RPBE)", "signs": "agree"}, "in_rev-vdW-DF2": {"bonded": "C to 2 Rh; O to 1 Rh", "bonds_to_the_slab_Å": {"C1–Rh(s)": [2.07, 2.08], "O8–Rh(s)": [2.06]}, "own_bonds_Å": {"C1–H2": 1.1, "C1–C3": 1.44, "C3–C4": 1.5, "C4–H5": 1.1, "C4–H6": 1.1, "C4–H7": 1.1, "C3–O8": 1.27}, "bader_charge_e": -0.39, "bader_charges_e": {"C1": -0.27, "H2": 0.02, "C3": 0.78, "C4": 0.01, "H5": 0.04, "H6": 0.04, "H7": 0.04, "O8": -1.04}, "work_function_eV": {"clean": 5.43, "with_it": 4.67}, "d_band_centre_of_the_bonded_atoms_when_clean_eV": -1.77, "largest_move_of_a_slab_atom_Å": 0.09, "wavenumbers_cm-1": "57 78 104 165 242 300 309 541 562 630 769 878 956 990 1122 1257 1337 1393 1418 1452 2904 2951 3006 3058", "structure_Å": "C1 0.00 0.00 1.66; H2 0.00 -0.96 2.21; C3 0.00 1.14 2.54; C4 0.00 0.93 4.03; H5 -0.89 0.35 4.33; H6 0.00 1.90 4.55; H7 0.88 0.35 4.32; O8 -0.01 2.34 2.13; Rh(s) -1.34 0.17 0.09; Rh(s) 1.35 0.16 0.09; Rh(s) 0.00 2.55 0.07"}, "run_times": ["a search for a fragment's poses with the learned potential PET-MAD (72 atoms): 269 s on 16 vCPUs (AMD EPYC).", "relaxations with a learned potential, and not DFT (72 atoms): 18 s on one shared H100.", "rev-vdW-DF2 relaxation of a slab, 3 runs (64 to 72 atoms): 27 to 287 s each on 16 vCPUs (AMD EPYC).", "rev-vdW-DF2 single point on a slab, with a search for lower electronic states, 3 runs (64 to 72 atoms): 18 to 269 s each on 16 vCPUs (AMD EPYC).", "r²SCAN+rVV10 single point on a slab, with a search for lower electronic states, 2 runs (64 to 72 atoms): 101 to 143 s each on 16 vCPUs (AMD EPYC).", "optB88-vdW single point on a slab, with a search for lower electronic states, 2 runs (64 to 72 atoms): 40 to 60 s each on 16 vCPUs (AMD EPYC).", "RPBE single point on a slab, with a search for lower electronic states, 2 runs (64 to 72 atoms): 29 to 41 s each on 16 vCPUs (AMD EPYC).", "rev-vdW-DF2 force constants of an adsorbate by finite differences in the DFT code, 2 runs (72 atoms): 294 to 318 s each on 16 vCPUs (AMD EPYC)."]}